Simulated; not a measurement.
{"formula": "PrPt2", "space_group": "Fd-3m", "property": "plasma frequency and Fermi velocity", "method": {"name": "r²SCAN", "program": "Our DFT code and BoltzTraP2 26.3.1", "known_error": "In our tests on 28 metals, its plasma frequencies missed the measured ones by 13% in the median and were mostly too high, most of all in the magnets Fe and FeSn, at 1.7 and 2.6 times the measured."}, "notes": ["BoltzTraP2 interpolated the bands from 413 irreducible k-points. The sums over the Fermi surface are at 300 K, without spin–orbit coupling. The plasma frequency is Drude's, unscreened. All electrons are taken to have one mean free path λ, which isn't calculated. Correlations that make electrons heavier are left out.", "The remaining notes are on the crystal's structure and ground state.", "Pr is calculated as trivalent, with its 4f electrons held in the core, so their moment and levels are left out. Its PAW file is pslibrary's, regenerated with an added f projector that was set by agreement with VASP.", "The ground state's values with spin–orbit coupling are our DFT code's without it, plus the changes that VASP finds in r²SCAN, since our DFT code can't add it with our PAW files that hold 4f electrons in the core."], "values": {"plasma_frequency_eV": 3.35, "rms_fermi_velocity_1e5_m_per_s": 5.69, "resistivity_times_mean_free_path_1e-16_ohm_m2": 25.4}, "structure": {"origin_choice": 2, "cell": {"a": 7.79}, "sites": [["Pr", "8a", 0.125, 0.125, 0.125], ["Pt", "16d", 0.5, 0.5, 0.5]], "relaxed_in": "r²SCAN", "starting_structure": "a measured one from the Crystallography Open Database"}, "ground_state": {"method": "r²SCAN", "program": "our DFT code", "energy_above_hull_meV_per_atom": 0, "magnetic_order_without_4f_moments": "none"}, "notes_on_the_results": {"notes": ["On their own k-mesh, these sums have 0.26 states per eV and atom at the Fermi level."]}, "run_times": {"this_property": ["Our DFT code, r²SCAN single point with band energies, 6 runs (6 atoms, 7×7×7 k-mesh): from 7 s (bands at 35 k-points) to 19 s (bands at 320 k-points) on 4 vCPUs (AMD EPYC), summing to 81 s.", "Our DFT code, r²SCAN single point with band energies (6 atoms, 7×7×7 k-mesh, bands at 413 k-points): 9 s on 16 vCPUs (AMD EPYC).", "BoltzTraP2, band interpolation and Boltzmann transport, 4 runs (6 atoms): from 6 s (7 bands, 165 irreducible k-points) to 8 s (7 bands, 413 irreducible k-points) on 4 vCPUs (AMD EPYC), summing to 29 s.", "Together these used 9.7 vCPU-minutes."]}}